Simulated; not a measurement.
{"title": "The residual resistivity of amorphous Ru54Ta36C10", "composition, at.%": {"Ru": 54.3, "Ta": 35.7, "C": 10.0}, "series": ["The residual resistivity of amorphous Ru–Ta–C with Ru:Ta about 3:2", "The residual resistivity of amorphous Ru–Ta–C with about 10 at.% C"], "method": "The Kubo–Greenwood formula, summed by our own script on the levels and velocities of plane-wave PAW DFT in VASP 6.6.1, in r²SCAN, PBEsol and LDA, all on structures that PBEsol relaxed at 520 eV on 2×2×2 k-points. Each method has one self-consistent run on each cell, on 8 other inequivalent k-points, at 400 eV, with a Gaussian smearing of 0.1 eV and the PBE PAW datasets C, Ru and Ta. The runs have no spin, and no moments were tried. A periodic cell conducts perfectly by itself, so each one's conductivity, as a mean over directions, was summed with an added scattering rate η of 0.1 to 0.5 eV (a Lorentzian's half width), and fitted to 1/(ρ + aη) + cη. The result is the cells' mean ρ, and the extrapolation is our own. The atoms are at rest, so it leaves out phonons, as well as grain boundaries, surfaces, spin–orbit coupling and localisation beyond the cell.", "structures found by": "Three glasses of 140 atoms in a cube were quenched on the learned potential PET-MAD-XS, which has no spin, with every mass set to 40 u. Each random packing was held at 4200 K for 4 ps, cooled to 1260 K at a fixed volume, in 20 ps, and then further at zero pressure. The learned potential PET-MAD relaxed its atoms, and PBEsol then relaxed those and its volume. That is a far faster quench than any real one, and a deposited film may be less dense, differently ordered, partly crystalline or of several phases.", "our tests": "We haven't tested the size of the glass's cell, or the speed of its quench.", "lab check": "This method missed its lab check on glasses. r²SCAN (or PBEsol, for one with moments) was off by a factor of 1.5 on average, where our limit for passing is 1.35, against the measured resistivities of 14 amorphous alloys of transition metals with Si, Al or N. It was too low for 12 of them, and sevenfold too low for the richest in Si. It also put two of Ti with Si in the wrong order, among three pairs that differ only in composition. All were of two elements, only one had N, and none had Cu, Ru, Rh, Ir, B, C, O or two transition metals.", "results": {"r²SCAN": {"the residual resistivity, in µΩ·cm": 150, "the same from each cell alone, µΩ·cm": [161, 143, 145], "the same from η of 0.2 to 0.6 eV, µΩ·cm": 149, "states at the Fermi level, per eV and atom": 0.69}, "PBEsol": {"the residual resistivity, in µΩ·cm": 141, "the same from each cell alone, µΩ·cm": [151, 134, 139], "the same from η of 0.2 to 0.6 eV, µΩ·cm": 141, "states at the Fermi level, per eV and atom": 0.74}, "LDA": {"the residual resistivity, in µΩ·cm": 139, "the same from each cell alone, µΩ·cm": [148, 131, 137], "the same from η of 0.2 to 0.6 eV, µΩ·cm": 138, "states at the Fermi level, per eV and atom": 0.75}}, "the methods' range, as % of their mean": 8, "each element's rough share of the states at the Fermi level within the atoms' spheres, in r²SCAN, %": {"Ru": 69, "Ta": 30, "C": 1}, "the relaxed cells, in PBEsol": {"density, g/cm³": 13.9, "shortest and typical distance from an atom of the first element to the nearest of the second, Å": {"C–C": [2.85, 3.31], "C–Ta": [2.08, 2.17], "C–Ru": [1.94, 2.04], "Ta–Ta": [2.64, 2.95], "Ta–Ru": [2.36, 2.56], "Ru–Ru": [2.38, 2.58]}}, "the first cell": {"vectors, Å": [[12.634, 0.0, 0.0], [0.0, 12.634, 0.0], [0.0, 0.0, 12.634]], "atoms, Å": [["C", 12.43, 4.8, 6.98], ["C", 8.65, 3.59, 5.7], ["C", 9.93, 1.01, 10.92], ["C", 6.87, 0.42, 0.3], ["C", 0.16, 7.04, 4.74], ["C", 1.26, 6.32, 9.96], ["C", 7.23, 1.57, 9.58], ["C", 4.13, 6.59, 5.01], ["C", 4.1, 8.07, 10.97], ["C", 8.83, 5.7, 8.73], ["C", 10.26, 3.48, 1.16], ["C", 5.05, 11.86, 5.02], ["C", 4.53, 1.02, 11.14], ["C", 2.12, 9.59, 6.11], ["Ru", 5.16, 12.34, 1.28], ["Ru", 1.81, 4.17, 7.06], ["Ru", 5.16, 8.04, 6.47], ["Ru", 8.55, 5.68, 5.17], ["Ru", 7.73, 6.48, 10.26], ["Ru", 3.24, 1.56, 1.45], ["Ru", 7.45, 3.49, 3.94], ["Ru", 1.51, 6.72, 7.92], ["Ru", 3.95, 10.25, 5.48], ["Ru", 11.47, 12.54, 10.38], ["Ru", 3.34, 6.37, 9.84], ["Ru", 5.88, 5.66, 5.12], ["Ru", 1.52, 8.38, 10.13], ["Ru", 2.81, 1.99, 11.5], ["Ru", 7.15, 10.94, 0.28], ["Ru", 10.09, 7.35, 11.41], ["Ru", 12.25, 8.73, 0.11], ["Ru", 0.33, 2.44, 10.55], ["Ru", 5.11, 10.05, 10.76], ["Ru", 3.36, 4.14, 0.88], ["Ru", 8.77, 12.21, 6.61], ["Ru", 1.75, 1.51, 7.67], ["Ru", 9.54, 7.61, 8.62], ["Ru", 10.41, 5.36, 9.89], ["Ru", 7.07, 8.81, 2.09], ["Ru", 11.59, 8.73, 4.7], ["Ru", 12.53, 6.52, 11.52], ["Ru", 8.82, 0.35, 1.02], ["Ru", 2.71, 10.67, 9.69], ["Ru", 10.92, 6.57, 1.12], ["Ru", 5.61, 4.98, 9.16], ["Ru", 3.32, 10.9, 2.87], ["Ru", 5.38, 6.47, 11.46], ["Ru", 4.57, 3.2, 2.93], ["Ru", 11.83, 4.2, 12.39], ["Ru", 9.25, 10.21, 4.73], ["Ru", 0.03, 10.55, 8.89], ["Ru", 5.46, 2.45, 10.01], ["Ru", 5.53, 2.21, 0.15], ["Ru", 7.03, 3.77, 6.8], ["Ru", 7.33, 11.12, 8.75], ["Ru", 6.65, 0.47, 5.16], ["Ru", 6.69, 8.49, 12.19], ["Ru", 8.14, 3.06, 1.1], ["Ru", 9.59, 2.34, 7.08], ["Ru", 4.27, 4.28, 11.31], ["Ru", 10.81, 9.73, 10.58], ["Ru", 6.89, 4.29, 11.58], ["Ru", 0.63, 10.65, 11.4], ["Ru", 1.09, 5.63, 1.21], ["Ru", 1.93, 3.49, 3.02], ["Ru", 4.12, 0.32, 6.45], ["Ru", 11.86, 6.74, 6.57], ["Ru", 11.32, 10.97, 6.07], ["Ru", 0.51, 0.19, 5.41], ["Ru", 8.99, 11.66, 11.2], ["Ru", 10.29, 3.67, 4.66], ["Ru", 7.4, 8.82, 7.67], ["Ru", 0.66, 0.29, 0.2], ["Ru", 10.09, 1.98, 2.66], ["Ru", 11.02, 6.17, 4.06], ["Ru", 2.63, 8.34, 2.18], ["Ru", 4.34, 0.61, 3.73], ["Ru", 11.39, 9.83, 2.4], ["Ru", 7.31, 8.22, 4.85], ["Ru", 12.45, 2.22, 3.9], ["Ru", 1.66, 4.64, 11.36], ["Ru", 3.43, 4.57, 5.07], ["Ru", 8.65, 0.09, 3.76], ["Ru", 9.29, 9.02, 0.45], ["Ru", 7.08, 6.3, 3.0], ["Ru", 4.29, 2.96, 7.46], ["Ru", 5.11, 7.06, 1.38], ["Ru", 10.53, 2.66, 9.77], ["Ru", 3.84, 0.67, 9.12], ["Ru", 2.83, 9.43, 12.05], ["Ta", 9.55, 7.94, 6.11], ["Ta", 6.77, 10.52, 5.99], ["Ta", 2.44, 2.11, 5.22], ["Ta", 8.97, 10.76, 2.28], ["Ta", 0.28, 7.55, 2.61], ["Ta", 5.6, 7.92, 9.29], ["Ta", 10.16, 4.95, 7.17], ["Ta", 3.33, 5.89, 2.85], ["Ta", 6.01, 4.55, 1.43], ["Ta", 0.01, 4.6, 9.17], ["Ta", 8.07, 1.78, 11.54], ["Ta", 6.25, 12.46, 10.76], ["Ta", 3.03, 8.72, 7.91], ["Ta", 9.38, 4.44, 11.95], ["Ta", 1.42, 0.22, 9.95], ["Ta", 4.03, 5.86, 7.3], ["Ta", 11.54, 12.44, 2.63], ["Ta", 1.08, 10.43, 4.37], ["Ta", 2.85, 6.92, 12.5], ["Ta", 1.2, 10.49, 1.4], ["Ta", 12.21, 2.76, 6.53], ["Ta", 3.37, 12.06, 12.06], ["Ta", 11.94, 7.7, 9.32], ["Ta", 4.86, 8.34, 3.81], ["Ta", 8.06, 3.65, 9.19], ["Ta", 6.12, 10.99, 3.26], ["Ta", 11.04, 11.18, 0.1], ["Ta", 4.85, 11.02, 8.29], ["Ta", 9.15, 4.94, 2.52], ["Ta", 0.25, 9.1, 6.95], ["Ta", 6.4, 1.08, 7.69], ["Ta", 4.71, 9.72, 1.02], ["Ta", 2.01, 11.56, 7.13], ["Ta", 2.81, 3.48, 9.37], ["Ta", 11.88, 4.26, 2.42], ["Ta", 1.08, 2.73, 0.65], ["Ta", 2.27, 7.62, 5.19], ["Ta", 8.19, 9.3, 10.38], ["Ta", 10.94, 1.65, 0.06], ["Ta", 1.69, 0.4, 2.92], ["Ta", 9.0, 0.61, 8.98], ["Ta", 5.36, 2.72, 5.26], ["Ta", 10.52, 0.85, 5.21], ["Ta", 7.21, 6.27, 7.37], ["Ta", 9.97, 10.39, 8.15], ["Ta", 0.64, 4.91, 4.91], ["Ta", 11.88, 0.27, 7.88], ["Ta", 9.34, 7.86, 3.05], ["Ta", 6.68, 1.43, 2.56], ["Ta", 7.97, 6.63, 0.43]]}, "run_times": ["melting and quenching, on the learned potential PET-MAD-XS, 3 runs (140 atoms): 1,307 to 1,329 s each on 4 vCPUs (AMD EPYC).", "relaxations with the learned potential PET-MAD, and not DFT, 3 runs (140 atoms): 22 to 27 s each on 4 vCPUs (Intel Xeon).", "PBEsol relaxation, in VASP, 6 runs (140 atoms): 245 to 2,941 s each on 32 vCPUs (AMD EPYC, Intel Xeon).", "r²SCAN single point with optical matrix elements, in VASP, 3 runs (140 atoms): 1,515 to 2,158 s each on 32 vCPUs (AMD EPYC).", "PBEsol single point with optical matrix elements, in VASP, 3 runs (140 atoms): 871 to 2,077 s each on 32 vCPUs (AMD EPYC).", "LDA single point with optical matrix elements, in VASP, 3 runs (140 atoms): 725 to 1,342 s each on 32 vCPUs (AMD EPYC, Intel Xeon)."]}